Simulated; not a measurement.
{"formula": "Rb2RuCl2F4", "space_group": "C2/m", "property": "effective masses", "method": {"name": "r²SCAN+rVV10 without spin–orbit coupling or phonons, as the bare bands' conductivity masses, averaged over each edge's carriers at 300 K", "program": "The DFT code and BoltzTraP2 26.3.1"}, "notes": ["A carrier's mass is the harmonic mean over directions.", "The distance to the next band is the least at one k-point, among the states within 0.1 eV of the edge.", "The masses are averaged over magnetic domains.", "The moments are held in their order, which a real crystal may have lost at 300 K. Another order, even of nearly the same energy, can halve or double a heavy mass.", "Values are capped at 50 mₑ. A heavier mass is only rough, and the interpolation's noise can make it far too light.", "The remaining notes are on the crystal's structure and ground state.", "Without a U, the gap in r²SCAN+rVV10 of a compound with moments on an open d shell can be several times too narrow.", "r²SCAN+rVV10 can choose the wrong magnetic order, or give one to a crystal that really has none."], "caution": "Some of these results are doubtful; see the notes after them.", "values": {"electron_mass_mₑ": 11, "electron_masses_by_direction_mₑ": {"along a": 6.9, "along b": 8.2, "normal to the ab plane": "over 50"}, "electron_density_of_states_mass_mₑ": 13, "effective_density_of_conduction_states_at_300_K_per_cm3": 1.2e+21, "distance_to_the_next_conduction_band_of_its_spin_eV": 0.25, "hole_mass_mₑ": 9.7, "hole_masses_by_direction_mₑ": {"at 19° from the normal to the ab plane": 5.4, "along b": 11, "at 19° from a": 30}, "hole_density_of_states_mass_mₑ": 8.0, "effective_density_of_valence_states_at_300_K_per_cm3": 5.7e+20, "distance_to_the_next_valence_band_of_its_spin_eV": 0.62}, "structure": {"cell": {"a": 9.093, "b": 8.286, "c": 6.639, "beta": 133.12}, "sites": [["Rb", "4g", 0, 0.2486, 0], ["Ru", "2c", 0, 0, 0.5], ["Cl", "4h", 0, 0.2818, 0.5], ["F", "4i", 0.1663, 0, 0.4238], ["F", "4i", 0.2339, 0, 0.8974]], "relaxed_in": "r²SCAN+rVV10", "starting_structure": "a calculated one, made by putting other elements into a structure from the Materials Project or the Crystallography Open Database and relaxing it with the learned potential PET-OMat"}, "ground_state": {"method": "r²SCAN+rVV10", "program": "dft", "energy_above_hull_meV_per_atom": 25, "magnetic_order": "antiferromagnetic", "kind_of_order_is_decided_in_this_method": false}, "notes_on_the_results": {"notes": ["Electrons: 6.86 mₑ along a, 8.25 along b and 1400 normal to the ab plane, with a harmonic mean of 11.2. Their density-of-states mass, with all bands and valleys, is 13.0 mₑ. At the edge's own wavevector, the next band of its spin lies 0.38 eV higher. Among the states within 0.1 eV of the edge, that vertical distance falls to about 0.25 eV.", "The gap of these bands, 0.57 eV, is well under HSE06's, 2.16, so their edges may be other states than the real ones, or have other shapes.", "The magnetic cell is twice as large as the crystal's primitive cell. That folds the bands, so the next band can be the same one, brought from another wavevector.", "The remaining notes are on the crystal's structure and ground state.", "The crystal's relaxation began in space group I4/m with 9 atoms in the primitive cell, and didn't keep that symmetry.", "The magnetic order is undecided, since the lowest states are too close to rank with confidence.", "The ground state leaves out spin–orbit coupling, which is strong on Ru, and can change or remove the moments, and with them the order and any gap."], "on_the_method": {"known_error": "We have no test on magnets or on bands as narrow as its electrons' and holes', whose masses depend strongly on the functional, and whose real carriers often hop as small polarons."}}, "run_times": {"this_property": ["r²SCAN+rVV10 single point with band energies, 4 runs (18 atoms, 108 k-points, spin-polarised): from 32 s (bands at 299 k-points) to 69 s (bands at 320 k-points) on 16 vCPUs, summing to 3.1 min.", "BoltzTraP2, band interpolation and Boltzmann transport (18 atoms, 6 bands, 345 irreducible k-points): 4 s on 4 vCPUs (Intel Xeon).", "Together these used 50 vCPU-minutes."]}}